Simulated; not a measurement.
{"material": "VRh on 4H-SiC(000-1)", "family": "contacts to silicon carbide", "design": {"semiconductor": "4H-SiC", "face": "(000-1)", "contact": "VRh"}, "name": "VRh on 4H-SiC(000-1)", "semiconductor": "4H-SiC", "semiconductor_face": "(000-1)", "contact": "VRh", "contact_structure": "relaxed from COD 1523175", "contact_space_group": "P4/mmm", "spin": "none, so any magnetic order is left out", "terminating_element": null, "segregated_element": null, "method": "Periodic cells of alternating semiconductor and contact, each with two interfaces and its own orientation of the contact, which takes the strain. The learned potential PET-MAD chose each cell's endings and arrangement. Our DFT code then relaxed all but the semiconductor's middle in r²SCAN (PAW, 480 eV). A barrier joins r²SCAN's Fermi level to the bulk's HSE06 band edges through the electrostatic potential in that middle, with spin–orbit coupling in the valence edge. It is the named face's, and the interface energy is the mean of that face's and the opposite one's. The interface energy is against the bulk semiconductor and the strained contact, whose strain energy is the learned potential's, at the chemical potentials given, which are in the middle of any range that is left free, and against the pure element for any added atoms. That with no reservoir has each cell at the potentials that favour it least, of those that the two crystals allow. A relaxation has settled once its forces are under 0.12 eV/Å and the next step promises under 0.03 eV, or once they are under 0.35 eV/Å and two steps have gained under 0.03 eV.", "check_against_measurements": {"summary": "This method failed its comparison with measurements on such contacts. Against 8 published barriers of cleanly laid or reacted contacts on bare 6H-SiC, it was 0.39 eV off (root mean square), and 0.18 eV too high on average. Seven more, on oxygen-covered 3C-SiC, were 0.71 eV too low. Over all 15, the difference between two contacts was 0.51 eV off, which is worse than the 0.41 eV of predicting none, and had the right sign in only 12 of 23 pairs that differ by 0.2 eV or more. Most compounds, and interface energies, are unchecked. The calculated gaps are 0.11 to 0.14 eV under the measured ones in Hara's thesis (Kyoto University). So these values are this method's, and aren't known to be a real contact's.", "properties": {}}, "notes": ["on this polar face the barrier is rough, as the potential's slope in the semiconductor's middle is followed in a straight line to the face", "every interface is clean and at 0 K; the search lets the outer 3 to 4 Å of each crystal mix, which for a reactive metal can take up most or all of the contact, as that may be only 11 Å thick", "the search is short and can miss the lowest arrangement, and the barriers have no image lowering or band bending", "the k-mesh is shifted to leave out the zone's centre, so states at a band's very edge aren't sampled; a negative barrier means that the Fermi level lies in the band, and its size is rough", "VASP supplied the band edges' small steps from the k-mesh to the true extrema, and the spin–orbit shift", "the search could add or remove outer atoms, so the element that meets the contact needn't be the one that usually ends this face"], "electron_barrier_eV": 1.08, "hole_barrier_eV": 2.05, "hse06_band_gap_eV": 3.14, "interface_energy_J_per_m2": 0.75, "interface_energy_with_no_reservoir_J_per_m2": 1.56, "values_are": "means over the cells", "cells_without_a_result": 0, "barrier_standard_error_eV": 0.19, "barrier_standard_error_is": "from these cells' scatter", "chemical_potentials_against_the_elements_eV": {"Si": -0.36, "C": -0.36, "V": -0.4, "Rh": -0.4}, "cells": [{"contact_face": "(101)", "contact_strains_percent": [1.8, -2.0], "area_angstrom2": 24.6, "formula": "C27Rh15Si31V12", "electron_barrier_eV": 1.46, "hole_barrier_eV": 1.67, "interface_energy_J_per_m2": 0.84, "rough_electron_barrier_at_the_opposite_face_eV": 1.71, "k_mesh": [6, 6, 1], "largest_force_eV_per_angstrom": 0.05, "relaxation_settled": true, "thickest_mixed_layer_angstrom": 0.9, "contact_atoms": 27, "contact_atoms_over_3.6_angstrom_from_the_semiconductors": 16, "structure_from_the_learned_potential": {"lattice_angstrom": [[4.614, 2.664, 0.0], [-4.614, 2.664, 0.0], [-1.457, -1.192, 39.914]], "species": ["Rh", "Rh", "V", "V", "Rh", "Rh", "Rh", "V", "Si", "Si", "Si", "C", "C", "C", "Si", "Si", "Si", "C", "C", "C", "Si", "Si", "Si", "C", "C", "C", "Si", "Si", "Si", "C", "C", "C", "Si", "Si", "Si", "C", "C", "C", "Si", "Si", "Si", "C", "C", "C", "Si", "Si", "Si", "C", "C", "C", "Si", "Si", "Si", "C", "C", "C", "Si", "Si", "Si", "C", "C", "C", "Si", "Si", "Si", "Rh", "Rh", "V", "Si", "V", "Rh", "V", "Rh", "V", "V", "Rh", "Rh", "V", "V", "Rh", "Rh", "V", "V", "Rh", "Rh"], "cartesian_positions_angstrom": [[-0.256, 0.828, -14.95], [-2.563, 2.183, -14.94], [2.01, 2.143, -14.672], [-0.29, 3.497, -14.644], [1.358, 3.452, -12.679], [3.682, 2.164, -12.651], [-0.989, 2.146, -12.687], [1.366, 0.795, -12.607], [1.538, 2.711, -10.418], [-1.475, 2.663, -10.432], [-0.044, 5.293, -10.414], [-3.074, 3.551, -9.876], [-1.535, 0.896, -9.728], [0.009, 3.554, -9.7], [-3.078, 3.553, -7.918], [3.075, 3.556, -7.861], [0.001, 3.554, -7.848], [-1.551, 4.437, -7.254], [0.009, 1.77, -7.251], [-3.075, 1.791, -7.25], [0.006, 1.774, -5.355], [1.539, 4.449, -5.355], [-1.544, 4.439, -5.357], [1.538, 0.89, -4.714], [-1.538, 0.89, -4.724], [-0.0, 3.554, -4.726], [1.538, 0.888, -2.832], [-1.538, 0.888, -2.832], [0.0, 3.552, -2.832], [-1.538, 2.664, -2.209], [0.0, 0.0, -2.209], [1.538, 2.664, -2.209], [-1.538, 2.664, -0.315], [0.0, 0.0, -0.315], [1.538, 2.664, -0.315], [1.538, 0.888, 0.315], [-1.538, 0.888, 0.315], [0.0, 3.552, 0.315], [1.538, 0.888, 2.203], [-1.538, 0.888, 2.203], [0.0, 3.552, 2.203], [0.0, 1.776, 2.826], [1.538, 4.44, 2.826], [-1.538, 4.44, 2.826], [-0.001, 1.776, 4.72], [1.539, 4.439, 4.72], [-1.538, 4.438, 4.72], [1.535, 0.888, 5.354], [-1.538, 0.884, 5.354], [0.002, 3.552, 5.354], [0.005, 3.551, 7.24], [1.533, 0.888, 7.239], [3.076, 3.543, 7.239], [-1.539, 2.66, 7.841], [-4.614, 2.66, 7.884], [1.54, 2.661, 7.884], [-1.539, 2.662, 9.712], [-0.001, 5.324, 9.788], [1.54, 2.665, 9.789], [-3.063, 3.544, 10.388], [-1.533, 0.904, 10.394], [-0.016, 3.537, 10.384], [-1.482, 1.249, 12.262], [-2.836, 3.417, 12.268], [-0.294, 3.318, 12.253], [3.074, 2.223, 13.82], [1.173, 4.236, 13.741], [0.498, 1.516, 14.214], [-1.56, 2.702, 14.667], [-4.751, 2.235, 16.096], [-0.223, 2.251, 16.613], [2.084, 3.517, 16.151], [-2.512, 3.702, 16.541], [-1.396, 2.909, 18.732], [0.925, 1.561, 18.742], [0.966, 4.278, 18.378], [3.27, 2.938, 18.399], [-2.12, 1.616, 20.735], [0.188, 0.286, 20.742], [0.194, 2.961, 20.745], [2.501, 1.629, 20.752], [1.768, 3.015, 22.781], [-0.541, 4.343, 22.786], [-0.576, 1.633, 23.049], [-2.877, 2.964, 23.047]]}, "structure_relaxed_in_r2scan": {"lattice_angstrom": [[4.614, 2.664, 0.0], [-4.614, 2.664, 0.0], [-1.55, -1.199, 39.861]], "species": ["Rh", "Rh", "V", "V", "Rh", "Rh", "Rh", "V", "Si", "Si", "Si", "C", "C", "C", "Si", "Si", "Si", "C", "C", "C", "Si", "Si", "Si", "C", "C", "C", "Si", "Si", "Si", "C", "C", "C", "Si", "Si", "Si", "C", "C", "C", "Si", "Si", "Si", "C", "C", "C", "Si", "Si", "Si", "C", "C", "C", "Si", "Si", "Si", "C", "C", "C", "Si", "Si", "Si", "C", "C", "C", "Si", "Si", "Si", "Rh", "Rh", "V", "Si", "V", "Rh", "V", "Rh", "V", "V", "Rh", "Rh", "V", "V", "Rh", "Rh", "V", "V", "Rh", "Rh"], "cartesian_positions_angstrom": [[-0.185, 0.874, -14.959], [-2.476, 2.185, -14.945], [2.068, 2.122, -14.639], [-0.18, 3.558, -14.616], [1.438, 3.49, -12.662], [3.76, 2.207, -12.663], [-0.922, 2.184, -12.695], [1.43, 0.844, -12.545], [1.511, 2.706, -10.413], [-1.493, 2.639, -10.425], [-0.076, 5.28, -10.412], [-3.098, 3.539, -9.882], [-1.562, 0.883, -9.719], [-0.016, 3.543, -9.697], [-3.092, 3.546, -7.915], [3.059, 3.548, -7.856], [-0.013, 3.548, -7.845], [-1.563, 4.43, -7.249], [-0.004, 1.764, -7.248], [-3.088, 1.784, -7.245], [-0.002, 1.768, -5.354], [1.531, 4.445, -5.352], [-1.554, 4.434, -5.354], [1.531, 0.886, -4.712], [-1.544, 0.886, -4.723], [-0.007, 3.55, -4.726], [1.538, 0.888, -2.832], [-1.538, 0.888, -2.832], [0.0, 3.552, -2.832], [-1.538, 2.664, -2.209], [0.0, 0.0, -2.209], [1.538, 2.664, -2.209], [-1.538, 2.664, -0.315], [0.0, 0.0, -0.315], [1.538, 2.664, -0.315], [1.538, 0.888, 0.315], [-1.538, 0.888, 0.315], [0.0, 3.552, 0.315], [1.538, 0.888, 2.203], [-1.538, 0.888, 2.203], [0.0, 3.552, 2.203], [0.0, 1.776, 2.826], [1.538, 4.44, 2.826], [-1.538, 4.44, 2.826], [0.001, 1.78, 4.721], [1.541, 4.444, 4.72], [-1.536, 4.442, 4.721], [1.537, 0.894, 5.355], [-1.536, 0.888, 5.354], [0.006, 3.557, 5.354], [0.01, 3.563, 7.241], [1.538, 0.899, 7.243], [3.08, 3.554, 7.241], [-1.532, 2.672, 7.839], [-4.61, 2.671, 7.883], [1.544, 2.675, 7.884], [-1.532, 2.679, 9.709], [0.006, 5.34, 9.791], [1.545, 2.68, 9.793], [-3.057, 3.56, 10.379], [-1.526, 0.922, 10.397], [-0.01, 3.555, 10.396], [-1.485, 1.277, 12.261], [-2.802, 3.421, 12.248], [-0.303, 3.36, 12.268], [3.078, 2.265, 13.825], [1.173, 4.258, 13.784], [0.502, 1.577, 14.118], [-1.527, 2.704, 14.674], [-4.786, 2.175, 16.094], [-0.238, 2.163, 16.591], [2.057, 3.436, 16.172], [-2.53, 3.631, 16.566], [-1.403, 2.849, 18.732], [0.912, 1.518, 18.761], [0.939, 4.219, 18.355], [3.26, 2.897, 18.392], [-2.125, 1.594, 20.713], [0.184, 0.262, 20.732], [0.191, 2.943, 20.722], [2.501, 1.603, 20.734], [1.759, 3.007, 22.729], [-0.537, 4.359, 22.751], [-0.584, 1.636, 23.021], [-2.882, 2.965, 23.039]]}}, {"contact_face": "(001)", "contact_strains_percent": [-1.0, -2.0], "area_angstrom2": 57.4, "formula": "C56Rh31Si64V24", "electron_barrier_eV": 0.9, "hole_barrier_eV": 2.23, "interface_energy_J_per_m2": 0.72, "rough_electron_barrier_at_the_opposite_face_eV": 1.46, "k_mesh": [6, 4, 1], "largest_force_eV_per_angstrom": 0.12, "relaxation_settled": true, "thickest_mixed_layer_angstrom": 0.3, "contact_atoms": 55, "contact_atoms_over_3.6_angstrom_from_the_semiconductors": 29, "structure_from_the_learned_potential": {"lattice_angstrom": [[4.614, 2.664, 0.0], [-7.689, 7.991, 0.0], [-2.034, 2.646, 34.741]], "species": ["V", "V", "V", "V", "V", "V", "V", "V", "Rh", "Rh", "Si", "Rh", "Rh", "Rh", "Rh", "Rh", "Si", "Si", "Si", "Si", "Si", "Si", "Si", "C", "C", "C", "C", "C", "C", "C", "Si", "Si", "Si", "Si", "Si", "Si", "Si", "C", "C", "C", "C", "C", "C", "C", "Si", "Si", "Si", "Si", "Si", "Si", "Si", "C", "C", "C", "C", "C", "C", "C", "Si", "Si", "Si", "Si", "Si", "Si", "Si", "C", "C", "C", "C", "C", "C", "C", "Si", "Si", "Si", "Si", "Si", "Si", "Si", "C", "C", "C", "C", "C", "C", "C", "Si", "Si", "Si", "Si", "Si", "Si", "Si", "C", "C", "C", "C", "C", "C", "C", "Si", "Si", "Si", "Si", "Si", "Si", "Si", "C", "C", "C", "C", "C", "C", "C", "Si", "Si", "Si", "Si", "Si", "Si", "Si", "C", "C", "C", "C", "C", "C", "C", "Si", "Si", "Si", "Si", "Si", "Si", "Si", "Rh", "Rh", "Rh", "Rh", "Rh", "Rh", "Rh", "Rh", "V", "V", "V", "V", "V", "V", "V", "V", "Rh", "Rh", "Rh", "Rh", "Rh", "Rh", "Rh", "Rh", "V", "V", "V", "V", "V", "V", "V", "V", "Rh", "Rh", "Rh", "Rh", "Rh", "Rh", "Rh", "Rh"], "cartesian_positions_angstrom": [[0.708, 4.937, -14.379], [-1.614, 3.681, -14.384], [-0.266, 1.564, -14.352], [-2.994, 5.864, -14.245], [1.918, 2.777, -14.307], [-0.514, 7.184, -14.227], [-4.408, 8.329, -14.098], [-6.467, 7.094, -14.138], [3.911, 2.384, -12.73], [-2.384, 7.86, -12.719], [2.582, 4.58, -12.617], [-3.359, 3.982, -12.429], [-1.14, 5.457, -12.551], [-4.638, 6.422, -12.214], [0.331, 3.263, -12.315], [-5.998, 8.872, -12.185], [-3.054, 5.352, -10.431], [-1.568, 7.998, -10.442], [-0.006, 5.342, -10.42], [-4.575, 8.026, -10.401], [-3.095, 10.64, -10.425], [1.586, 2.661, -10.37], [-1.546, 2.634, -10.367], [-4.614, 6.222, -9.796], [0.004, 3.553, -9.794], [-1.537, 6.233, -9.769], [-3.073, 3.557, -9.78], [-6.153, 8.874, -9.767], [-3.067, 8.893, -9.738], [3.091, 3.546, -9.713], [-4.616, 6.222, -7.89], [-1.538, 6.223, -7.873], [-3.079, 3.561, -7.872], [0.004, 3.552, -7.872], [-6.151, 8.877, -7.871], [-3.075, 8.883, -7.859], [3.081, 3.55, -7.842], [-0.002, 7.113, -7.263], [-1.536, 4.442, -7.264], [-3.08, 7.102, -7.258], [-6.15, 7.105, -7.255], [1.534, 4.447, -7.255], [0.006, 1.78, -7.25], [-4.618, 9.764, -7.242], [0.003, 1.779, -5.348], [-6.149, 7.104, -5.352], [-4.615, 9.766, -5.346], [-0.0, 7.108, -5.357], [-3.078, 7.103, -5.355], [1.536, 4.444, -5.351], [-1.536, 4.441, -5.356], [1.537, 0.888, -4.72], [-4.614, 6.216, -4.723], [-3.075, 8.879, -4.725], [-3.076, 3.555, -4.727], [-1.538, 6.216, -4.728], [3.075, 3.554, -4.725], [0.0, 3.554, -4.723], [1.538, 0.888, -2.832], [-4.614, 6.215, -2.832], [-3.076, 8.879, -2.832], [-3.076, 3.552, -2.832], [-1.538, 6.215, -2.832], [3.076, 3.552, -2.832], [0.0, 3.552, -2.832], [-4.614, 7.991, -2.209], [-3.076, 5.327, -2.209], [-1.538, 7.991, -2.209], [-1.538, 2.664, -2.209], [0.0, 5.327, -2.209], [0.0, 0.0, -2.209], [1.538, 2.664, -2.209], [-4.614, 7.991, -0.315], [-3.076, 5.327, -0.315], [-1.538, 7.991, -0.315], [-1.538, 2.664, -0.315], [0.0, 5.327, -0.315], [0.0, 0.0, -0.315], [1.538, 2.664, -0.315], [1.538, 0.888, 0.315], [-4.614, 6.215, 0.315], [-3.076, 8.879, 0.315], [-3.076, 3.552, 0.315], [-1.538, 6.215, 0.315], [3.076, 3.552, 0.315], [0.0, 3.552, 0.315], [1.538, 0.888, 2.203], [-4.614, 6.215, 2.203], [-3.076, 8.879, 2.203], [-3.076, 3.552, 2.203], [-1.538, 6.215, 2.203], [3.076, 3.552, 2.203], [0.0, 3.552, 2.203], [0.0, 1.776, 2.826], [-6.152, 7.103, 2.826], [-4.614, 9.767, 2.826], [0.0, 7.103, 2.826], [-3.076, 7.103, 2.826], [1.538, 4.44, 2.826], [-1.538, 4.44, 2.826], [-0.008, 1.783, 4.708], [-6.153, 7.109, 4.702], [-4.611, 9.765, 4.706], [0.007, 7.1, 4.733], [-3.071, 7.094, 4.704], [1.539, 4.444, 4.737], [-1.544, 4.433, 4.723], [1.528, 0.903, 5.329], [-4.618, 6.227, 5.344], [-3.068, 8.865, 5.324], [-3.069, 3.553, 5.426], [-1.535, 6.204, 5.35], [3.084, 3.541, 5.36], [-0.008, 3.556, 5.358], [1.513, 0.922, 7.198], [-3.06, 8.838, 7.19], [-1.534, 6.197, 7.226], [-0.014, 3.557, 7.238], [3.097, 3.511, 7.242], [-4.64, 6.252, 7.218], [-3.065, 3.553, 7.362], [-4.648, 8.068, 7.829], [-3.02, 10.578, 7.832], [1.516, 2.709, 7.864], [-1.51, 7.948, 7.844], [-1.487, 2.597, 7.938], [-3.108, 5.403, 7.896], [-0.013, 5.315, 7.922], [-4.872, 8.493, 9.663], [-2.753, 10.153, 9.664], [1.366, 3.002, 9.742], [-1.334, 7.681, 9.714], [-3.378, 5.916, 9.717], [-1.173, 2.111, 9.782], [-0.01, 5.302, 9.836], [3.177, 2.515, 11.108], [-5.453, 6.809, 11.124], [0.864, 1.195, 11.115], [-3.139, 8.132, 11.128], [-4.131, 4.471, 11.321], [1.803, 4.847, 11.399], [-0.483, 3.534, 11.461], [-1.795, 5.818, 11.359], [-4.972, 8.638, 13.093], [-2.614, 9.882, 13.095], [-3.695, 6.419, 13.192], [-0.877, 1.535, 13.111], [1.412, 2.923, 13.136], [-1.345, 7.684, 13.213], [-2.366, 4.108, 13.194], [-0.054, 5.456, 13.311], [-5.481, 6.855, 15.06], [0.882, 1.16, 14.95], [-0.453, 3.472, 14.9], [-1.81, 5.818, 15.149], [-3.178, 8.187, 15.05], [3.192, 2.495, 14.947], [1.864, 4.81, 14.9], [-4.106, 4.492, 15.14], [-5.073, 8.826, 16.859], [1.387, 2.986, 16.854], [0.143, 5.146, 16.813], [-1.375, 7.727, 16.795], [-2.79, 10.142, 16.861], [-0.944, 1.638, 16.858], [-2.184, 3.8, 16.821], [-3.681, 6.4, 16.801], [-5.487, 6.843, 18.543], [0.873, 1.18, 18.754], [-0.442, 3.5, 18.72], [-1.798, 5.821, 18.424], [-3.176, 8.17, 18.58], [3.184, 2.507, 18.868], [1.869, 4.824, 18.821], [-4.107, 4.487, 18.446]]}, "structure_relaxed_in_r2scan": {"lattice_angstrom": [[4.614, 2.664, 0.0], [-7.689, 7.991, 0.0], [-2.349, 2.524, 34.892]], "species": ["V", "V", "V", "V", "V", "V", "V", "V", "Rh", "Rh", "Si", "Rh", "Rh", "Rh", "Rh", "Rh", "Si", "Si", "Si", "Si", "Si", "Si", "Si", "C", "C", "C", "C", "C", "C", "C", "Si", "Si", "Si", "Si", "Si", "Si", "Si", "C", "C", "C", "C", "C", "C", "C", "Si", "Si", "Si", "Si", "Si", "Si", "Si", "C", "C", "C", "C", "C", "C", "C", "Si", "Si", "Si", "Si", "Si", "Si", "Si", "C", "C", "C", "C", "C", "C", "C", "Si", "Si", "Si", "Si", "Si", "Si", "Si", "C", "C", "C", "C", "C", "C", "C", "Si", "Si", "Si", "Si", "Si", "Si", "Si", "C", "C", "C", "C", "C", "C", "C", "Si", "Si", "Si", "Si", "Si", "Si", "Si", "C", "C", "C", "C", "C", "C", "C", "Si", "Si", "Si", "Si", "Si", "Si", "Si", "C", "C", "C", "C", "C", "C", "C", "Si", "Si", "Si", "Si", "Si", "Si", "Si", "Rh", "Rh", "Rh", "Rh", "Rh", "Rh", "Rh", "Rh", "V", "V", "V", "V", "V", "V", "V", "V", "Rh", "Rh", "Rh", "Rh", "Rh", "Rh", "Rh", "Rh", "V", "V", "V", "V", "V", "V", "V", "V", "Rh", "Rh", "Rh", "Rh", "Rh", "Rh", "Rh", "Rh"], "cartesian_positions_angstrom": [[1.068, 5.048, -14.463], [-1.271, 3.771, -14.46], [0.031, 1.583, -14.436], [-2.7, 6.115, -14.291], [2.287, 2.812, -14.394], [-0.253, 7.418, -14.32], [-4.08, 8.501, -14.231], [-6.254, 7.213, -14.297], [4.204, 2.491, -12.707], [-2.081, 8.01, -12.74], [2.872, 4.679, -12.628], [-2.987, 4.214, -12.614], [-0.708, 5.594, -12.704], [-4.349, 6.545, -12.336], [0.671, 3.359, -12.491], [-5.723, 8.964, -12.379], [-3.064, 5.338, -10.444], [-1.578, 7.996, -10.431], [-0.038, 5.34, -10.426], [-4.573, 8.021, -10.411], [-3.095, 10.635, -10.394], [1.568, 2.654, -10.382], [-1.566, 2.614, -10.35], [-4.623, 6.209, -9.8], [-0.019, 3.547, -9.797], [-1.554, 6.23, -9.75], [-3.097, 3.538, -9.776], [-6.157, 8.872, -9.775], [-3.073, 8.886, -9.713], [3.077, 3.527, -9.695], [-4.616, 6.219, -7.895], [-1.547, 6.22, -7.873], [-3.088, 3.551, -7.88], [0.001, 3.55, -7.879], [-6.143, 8.875, -7.872], [-3.078, 8.876, -7.851], [3.076, 3.541, -7.839], [-0.003, 7.11, -7.256], [-1.541, 4.436, -7.255], [-3.084, 7.097, -7.238], [-6.147, 7.104, -7.246], [1.532, 4.44, -7.24], [0.009, 1.775, -7.246], [-4.616, 9.76, -7.222], [0.002, 1.777, -5.352], [-6.147, 7.101, -5.352], [-4.615, 9.764, -5.343], [-0.001, 7.104, -5.36], [-3.078, 7.1, -5.351], [1.532, 4.443, -5.35], [-1.541, 4.438, -5.355], [1.538, 0.887, -4.716], [-4.61, 6.211, -4.717], [-3.072, 8.879, -4.716], [-3.078, 3.554, -4.719], [-1.535, 6.215, -4.722], [3.075, 3.554, -4.719], [0.0, 3.553, -4.72], [1.538, 0.888, -2.832], [-4.614, 6.215, -2.832], [-3.076, 8.879, -2.832], [-3.076, 3.552, -2.832], [-1.538, 6.215, -2.832], [3.076, 3.552, -2.832], [0.0, 3.552, -2.832], [-4.614, 7.991, -2.209], [-3.076, 5.327, -2.209], [-1.538, 7.991, -2.209], [-1.538, 2.664, -2.209], [0.0, 5.327, -2.209], [0.0, 0.0, -2.209], [1.538, 2.664, -2.209], [-4.614, 7.991, -0.315], [-3.076, 5.327, -0.315], [-1.538, 7.991, -0.315], [-1.538, 2.664, -0.315], [0.0, 5.327, -0.315], [0.0, 0.0, -0.315], [1.538, 2.664, -0.315], [1.538, 0.888, 0.315], [-4.614, 6.215, 0.315], [-3.076, 8.879, 0.315], [-3.076, 3.552, 0.315], [-1.538, 6.215, 0.315], [3.076, 3.552, 0.315], [0.0, 3.552, 0.315], [1.538, 0.888, 2.203], [-4.614, 6.215, 2.203], [-3.076, 8.879, 2.203], [-3.076, 3.552, 2.203], [-1.538, 6.215, 2.203], [3.076, 3.552, 2.203], [0.0, 3.552, 2.203], [0.0, 1.776, 2.826], [-6.152, 7.103, 2.826], [-4.614, 9.767, 2.826], [0.0, 7.103, 2.826], [-3.076, 7.103, 2.826], [1.538, 4.44, 2.826], [-1.538, 4.44, 2.826], [-0.007, 1.784, 4.709], [-6.155, 7.111, 4.707], [-4.611, 9.758, 4.707], [0.002, 7.102, 4.736], [-3.07, 7.096, 4.708], [1.542, 4.442, 4.734], [-1.538, 4.438, 4.723], [1.525, 0.904, 5.328], [-4.62, 6.232, 5.348], [-3.066, 8.863, 5.326], [-3.068, 3.556, 5.411], [-1.537, 6.206, 5.348], [3.086, 3.535, 5.349], [-0.004, 3.558, 5.348], [1.516, 0.92, 7.201], [-3.06, 8.842, 7.199], [-1.535, 6.204, 7.23], [-0.011, 3.56, 7.232], [3.095, 3.51, 7.233], [-4.639, 6.251, 7.232], [-3.075, 3.551, 7.352], [-4.649, 8.069, 7.833], [-3.024, 10.582, 7.828], [1.515, 2.71, 7.85], [-1.51, 7.949, 7.85], [-1.492, 2.6, 7.901], [-3.105, 5.399, 7.897], [-0.02, 5.318, 7.918], [-4.852, 8.457, 9.684], [-2.786, 10.209, 9.678], [1.396, 2.961, 9.732], [-1.352, 7.721, 9.736], [-3.336, 5.84, 9.738], [-1.211, 2.179, 9.74], [-0.019, 5.326, 9.834], [3.18, 2.523, 11.157], [-5.452, 6.82, 11.171], [0.878, 1.2, 11.147], [-3.135, 8.155, 11.162], [-4.138, 4.477, 11.368], [1.804, 4.838, 11.35], [-0.459, 3.535, 11.396], [-1.788, 5.836, 11.396], [-5.001, 8.703, 13.098], [-2.645, 9.963, 13.099], [-3.688, 6.412, 13.173], [-0.888, 1.586, 13.136], [1.389, 2.969, 13.176], [-1.347, 7.695, 13.209], [-2.301, 4.019, 13.166], [-0.0, 5.355, 13.314], [-5.469, 6.858, 15.007], [0.889, 1.163, 14.98], [-0.457, 3.48, 15.008], [-1.816, 5.835, 15.083], [-3.167, 8.186, 14.998], [3.202, 2.499, 14.984], [1.863, 4.819, 15.0], [-4.113, 4.514, 15.078], [-5.017, 8.75, 16.892], [1.414, 2.939, 16.877], [0.077, 5.244, 16.837], [-1.394, 7.77, 16.833], [-2.728, 10.072, 16.9], [-0.906, 1.591, 16.897], [-2.244, 3.9, 16.861], [-3.69, 6.442, 16.85], [-5.469, 6.848, 18.691], [0.881, 1.184, 18.795], [-0.46, 3.506, 18.708], [-1.817, 5.838, 18.56], [-3.169, 8.182, 18.728], [3.179, 2.514, 18.842], [1.846, 4.834, 18.749], [-4.122, 4.501, 18.557]]}}, {"contact_face": "(001)", "contact_strains_percent": [1.7, -6.5], "area_angstrom2": 49.2, "formula": "C48Rh27Si55V21", "electron_barrier_eV": 0.89, "hole_barrier_eV": 2.25, "interface_energy_J_per_m2": 0.69, "rough_electron_barrier_at_the_opposite_face_eV": 1.35, "k_mesh": [4, 4, 1], "largest_force_eV_per_angstrom": 0.09, "relaxation_settled": true, "thickest_mixed_layer_angstrom": 0.5, "contact_atoms": 48, "contact_atoms_over_3.6_angstrom_from_the_semiconductors": 25, "structure_from_the_learned_potential": {"lattice_angstrom": [[-3.076, 5.327, 0.0], [-6.152, -5.327, 0.0], [2.094, 2.84, 34.974]], "species": ["V", "V", "V", "V", "V", "V", "V", "Si", "Rh", "Rh", "Rh", "Rh", "Rh", "Rh", "Si", "Si", "Si", "Si", "Si", "Si", "C", "C", "C", "C", "C", "C", "Si", "Si", "Si", "Si", "Si", "Si", "C", "C", "C", "C", "C", "C", "Si", "Si", "Si", "Si", "Si", "Si", "C", "C", "C", "C", "C", "C", "Si", "Si", "Si", "Si", "Si", "Si", "C", "C", "C", "C", "C", "C", "Si", "Si", "Si", "Si", "Si", "Si", "C", "C", "C", "C", "C", "C", "Si", "Si", "Si", "Si", "Si", "Si", "C", "C", "C", "C", "C", "C", "Si", "Si", "Si", "Si", "Si", "Si", "C", "C", "C", "C", "C", "C", "Si", "Si", "Si", "Si", "Si", "Si", "C", "C", "C", "C", "C", "C", "Si", "Si", "Si", "Si", "Si", "Si", "Rh", "Rh", "Rh", "Rh", "Rh", "Rh", "Rh", "V", "V", "V", "V", "V", "V", "V", "Rh", "Rh", "Rh", "Rh", "Rh", "Rh", "Rh", "V", "V", "V", "V", "V", "V", "V", "Rh", "Rh", "Rh", "Rh", "Rh", "Rh", "Rh"], "cartesian_positions_angstrom": [[-5.662, -3.464, -14.547], [-7.66, -1.847, -14.414], [-3.623, 4.931, -14.464], [-6.44, 0.338, -14.436], [-4.936, 2.613, -14.118], [-4.449, -1.061, -14.216], [-2.741, 1.3, -14.191], [-8.123, 0.063, -12.682], [-4.032, -3.028, -12.712], [-2.484, -0.697, -12.726], [-0.83, 1.441, -12.475], [-3.088, 3.283, -12.254], [-6.207, -1.335, -12.275], [-4.686, 0.95, -12.223], [-4.654, 2.67, -10.434], [-4.59, -2.666, -10.424], [-1.521, 2.648, -10.387], [-3.053, -0.024, -10.456], [-6.176, 0.036, -10.354], [-6.158, -5.291, -10.388], [-3.086, 3.563, -9.808], [-4.604, 0.889, -9.784], [-6.141, -1.772, -9.78], [-3.079, -1.776, -9.752], [-1.552, 0.884, -9.751], [-7.701, 0.901, -9.728], [-3.08, 3.553, -7.884], [-4.609, 0.89, -7.881], [-3.075, -1.775, -7.867], [-6.148, -1.769, -7.87], [-7.693, 0.894, -7.849], [-1.54, 0.889, -7.858], [-3.079, 1.781, -7.262], [-4.612, -0.883, -7.258], [-7.694, -0.891, -7.26], [-1.535, -0.889, -7.255], [-6.146, 1.775, -7.252], [-6.155, -3.544, -7.249], [-6.153, -3.546, -5.349], [-4.613, -0.884, -5.354], [-7.691, -0.888, -5.352], [-6.149, 1.777, -5.352], [-1.536, -0.888, -5.352], [-3.077, 1.779, -5.354], [-7.69, 0.89, -4.727], [-3.076, -1.774, -4.725], [-6.152, -1.772, -4.724], [-4.612, 0.89, -4.724], [-3.076, 3.552, -4.724], [-1.539, 0.889, -4.726], [-7.69, 0.888, -2.832], [-3.076, -1.776, -2.832], [-6.152, -1.776, -2.832], [-4.614, 0.888, -2.832], [-3.076, 3.552, -2.832], [-1.538, 0.888, -2.832], [-6.152, 0.0, -2.209], [-4.614, 2.664, -2.209], [-4.614, -2.664, -2.209], [-3.076, 0.0, -2.209], [-1.538, 2.664, -2.209], [0.0, 0.0, -2.209], [-6.152, 0.0, -0.315], [-4.614, 2.664, -0.315], [-4.614, -2.664, -0.315], [-3.076, 0.0, -0.315], [-1.538, 2.664, -0.315], [0.0, 0.0, -0.315], [-7.69, 0.888, 0.315], [-3.076, -1.776, 0.315], [-6.152, -1.776, 0.315], [-4.614, 0.888, 0.315], [-3.076, 3.552, 0.315], [-1.538, 0.888, 0.315], [-7.69, 0.888, 2.203], [-3.076, -1.776, 2.203], [-6.152, -1.776, 2.203], [-4.614, 0.888, 2.203], [-3.076, 3.552, 2.203], [-1.538, 0.888, 2.203], [-6.152, -3.552, 2.826], [-4.614, -0.888, 2.826], [-7.69, -0.888, 2.826], [-6.152, 1.776, 2.826], [-1.538, -0.888, 2.826], [-3.076, 1.776, 2.826], [-6.157, -3.543, 4.73], [-4.623, -0.888, 4.727], [-7.685, -0.882, 4.712], [-6.15, 1.774, 4.701], [-1.535, -0.901, 4.715], [-3.065, 1.769, 4.712], [-7.686, 0.895, 5.337], [-3.085, -1.79, 5.339], [-6.168, -1.762, 5.407], [-4.61, 0.899, 5.346], [-3.056, 3.546, 5.338], [-1.537, 0.868, 5.365], [-3.1, -1.808, 7.212], [-3.029, 3.541, 7.212], [-7.688, 0.915, 7.207], [-4.597, 0.923, 7.224], [-1.536, 0.823, 7.251], [-6.185, -1.751, 7.33], [-4.575, 2.734, 7.834], [-3.126, -0.066, 7.841], [-9.17, -0.017, 7.847], [-4.663, -2.67, 7.882], [-1.558, 2.576, 7.935], [-6.143, 0.102, 7.906], [-3.414, -0.435, 9.672], [-4.329, 3.125, 9.673], [-1.772, 2.085, 9.798], [-5.91, 0.615, 9.742], [-4.916, -2.827, 9.776], [-9.0, 0.115, 9.733], [-3.885, 1.345, 11.066], [-1.636, -0.126, 11.074], [-3.026, -2.47, 11.069], [-5.219, -0.97, 11.266], [-2.546, 3.652, 11.321], [-6.507, -3.197, 11.677], [-7.417, 0.598, 11.499], [-3.442, -0.572, 13.158], [-4.438, 3.233, 13.15], [-2.399, 1.639, 13.168], [-5.444, 1.055, 13.202], [-6.859, -1.24, 13.204], [-4.456, -2.768, 13.288], [-6.256, -5.21, 13.227], [-2.981, -2.457, 15.304], [-3.864, 1.353, 15.256], [-1.693, -0.177, 15.076], [-7.39, 0.588, 14.935], [-5.175, -0.935, 15.134], [-2.57, 3.622, 14.92], [-6.52, -3.219, 14.813], [-5.797, 0.887, 16.895], [-3.32, -0.511, 16.963], [-4.064, 3.354, 16.956], [-7.062, -1.369, 16.866], [-5.019, -2.94, 16.888], [-1.907, 1.786, 16.928], [-6.057, -5.116, 16.903], [-2.991, -2.474, 18.488], [-3.841, 1.347, 18.603], [-1.62, -0.16, 18.904], [-7.415, 0.566, 18.799], [-5.238, -0.947, 18.616], [-2.505, 3.629, 18.926], [-6.527, -3.23, 19.023]]}, "structure_relaxed_in_r2scan": {"lattice_angstrom": [[-3.076, 5.327, 0.0], [-6.152, -5.327, 0.0], [2.164, 2.715, 35.009]], "species": ["V", "V", "V", "V", "V", "V", "V", "Si", "Rh", "Rh", "Rh", "Rh", "Rh", "Rh", "Si", "Si", "Si", "Si", "Si", "Si", "C", "C", "C", "C", "C", "C", "Si", "Si", "Si", "Si", "Si", "Si", "C", "C", "C", "C", "C", "C", "Si", "Si", "Si", "Si", "Si", "Si", "C", "C", "C", "C", "C", "C", "Si", "Si", "Si", "Si", "Si", "Si", "C", "C", "C", "C", "C", "C", "Si", "Si", "Si", "Si", "Si", "Si", "C", "C", "C", "C", "C", "C", "Si", "Si", "Si", "Si", "Si", "Si", "C", "C", "C", "C", "C", "C", "Si", "Si", "Si", "Si", "Si", "Si", "C", "C", "C", "C", "C", "C", "Si", "Si", "Si", "Si", "Si", "Si", "C", "C", "C", "C", "C", "C", "Si", "Si", "Si", "Si", "Si", "Si", "Rh", "Rh", "Rh", "Rh", "Rh", "Rh", "Rh", "V", "V", "V", "V", "V", "V", "V", "Rh", "Rh", "Rh", "Rh", "Rh", "Rh", "Rh", "V", "V", "V", "V", "V", "V", "V", "Rh", "Rh", "Rh", "Rh", "Rh", "Rh", "Rh"], "cartesian_positions_angstrom": [[-5.692, -3.3, -14.552], [-7.796, -1.752, -14.422], [-3.732, 5.051, -14.505], [-6.472, 0.495, -14.428], [-4.968, 2.714, -14.157], [-4.38, -0.91, -14.23], [-2.836, 1.345, -14.245], [-8.221, 0.236, -12.687], [-4.051, -2.897, -12.727], [-2.508, -0.614, -12.684], [-0.958, 1.593, -12.563], [-3.128, 3.441, -12.208], [-6.264, -1.212, -12.401], [-4.715, 1.051, -12.294], [-4.668, 2.671, -10.44], [-4.574, -2.678, -10.432], [-1.523, 2.638, -10.414], [-3.054, -0.032, -10.436], [-6.175, 0.022, -10.38], [-6.163, -5.297, -10.387], [-3.081, 3.555, -9.795], [-4.608, 0.877, -9.785], [-6.138, -1.791, -9.791], [-3.08, -1.78, -9.723], [-1.555, 0.878, -9.736], [-7.696, 0.889, -9.724], [-3.082, 3.548, -7.891], [-4.613, 0.886, -7.887], [-3.075, -1.78, -7.863], [-6.146, -1.778, -7.886], [-7.691, 0.886, -7.858], [-1.542, 0.883, -7.861], [-3.081, 1.776, -7.256], [-4.616, -0.887, -7.251], [-7.691, -0.9, -7.256], [-1.535, -0.894, -7.24], [-6.148, 1.768, -7.243], [-6.156, -3.551, -7.243], [-6.153, -3.55, -5.352], [-4.615, -0.887, -5.356], [-7.692, -0.896, -5.358], [-6.149, 1.771, -5.355], [-1.535, -0.891, -5.351], [-3.081, 1.775, -5.357], [-7.688, 0.884, -4.722], [-3.076, -1.779, -4.721], [-6.15, -1.775, -4.719], [-4.613, 0.885, -4.716], [-3.075, 3.547, -4.717], [-1.54, 0.888, -4.722], [-7.69, 0.888, -2.832], [-3.076, -1.776, -2.832], [-6.152, -1.776, -2.832], [-4.614, 0.888, -2.832], [-3.076, 3.552, -2.832], [-1.538, 0.888, -2.832], [-6.152, 0.0, -2.209], [-4.614, 2.664, -2.209], [-4.614, -2.664, -2.209], [-3.076, 0.0, -2.209], [-1.538, 2.664, -2.209], [0.0, 0.0, -2.209], [-6.152, 0.0, -0.315], [-4.614, 2.664, -0.315], [-4.614, -2.664, -0.315], [-3.076, 0.0, -0.315], [-1.538, 2.664, -0.315], [0.0, 0.0, -0.315], [-7.69, 0.888, 0.315], [-3.076, -1.776, 0.315], [-6.152, -1.776, 0.315], [-4.614, 0.888, 0.315], [-3.076, 3.552, 0.315], [-1.538, 0.888, 0.315], [-7.69, 0.888, 2.203], [-3.076, -1.776, 2.203], [-6.152, -1.776, 2.203], [-4.614, 0.888, 2.203], [-3.076, 3.552, 2.203], [-1.538, 0.888, 2.203], [-6.152, -3.552, 2.826], [-4.614, -0.888, 2.826], [-7.69, -0.888, 2.826], [-6.152, 1.776, 2.826], [-1.538, -0.888, 2.826], [-3.076, 1.776, 2.826], [-6.155, -3.548, 4.735], [-4.622, -0.888, 4.729], [-7.687, -0.88, 4.718], [-6.152, 1.776, 4.706], [-1.536, -0.893, 4.715], [-3.064, 1.778, 4.715], [-7.683, 0.894, 5.349], [-3.081, -1.786, 5.335], [-6.166, -1.765, 5.4], [-4.604, 0.903, 5.342], [-3.062, 3.556, 5.34], [-1.539, 0.872, 5.365], [-3.094, -1.798, 7.209], [-3.043, 3.56, 7.218], [-7.679, 0.906, 7.229], [-4.587, 0.923, 7.226], [-1.533, 0.839, 7.256], [-6.176, -1.762, 7.329], [-4.585, 2.738, 7.832], [-3.108, -0.06, 7.843], [-9.178, 0.002, 7.876], [-4.642, -2.674, 7.886], [-1.574, 2.598, 7.913], [-6.122, 0.083, 7.892], [-3.339, -0.395, 9.699], [-4.399, 3.079, 9.693], [-1.859, 2.196, 9.764], [-5.871, 0.51, 9.736], [-4.784, -2.761, 9.782], [-9.061, 0.077, 9.776], [-3.86, 1.35, 11.084], [-1.64, -0.172, 11.207], [-2.998, -2.461, 11.232], [-5.166, -0.966, 11.33], [-2.554, 3.652, 11.396], [-6.468, -3.22, 11.427], [-7.403, 0.595, 11.402], [-3.444, -0.584, 13.192], [-4.377, 3.221, 13.188], [-2.22, 1.648, 13.148], [-5.526, 0.997, 13.198], [-6.873, -1.285, 13.163], [-4.6, -2.808, 13.295], [-6.113, -5.11, 13.261], [-2.969, -2.464, 15.222], [-3.844, 1.348, 15.122], [-1.669, -0.183, 15.034], [-7.369, 0.575, 15.03], [-5.17, -0.936, 15.154], [-2.547, 3.62, 14.95], [-6.505, -3.214, 14.962], [-5.65, 0.924, 16.921], [-3.303, -0.494, 16.962], [-4.123, 3.324, 16.945], [-7.059, -1.384, 16.908], [-4.902, -2.927, 16.931], [-2.002, 1.754, 16.931], [-6.086, -5.142, 16.911], [-2.97, -2.471, 18.57], [-3.848, 1.343, 18.735], [-1.625, -0.166, 18.912], [-7.378, 0.556, 18.78], [-5.199, -0.96, 18.647], [-2.512, 3.626, 18.894], [-6.513, -3.25, 18.931]]}}], "notes_on_the_results": {"notes": ["the search could add or remove atoms at the chemical potentials given, as if from a reservoir, and the interface energy includes what that gained; had the two crystals been their only source, with pure elements left over, the same cells would give 1.56 J/m², or less if those elements reacted in turn"]}, "run_times": ["structure search with the learned potential PET-MAD, 8 runs (85 to 175 atoms): 487 to 1,513 s each on 16 vCPUs (AMD EPYC).", "r²SCAN relaxation in our DFT code, 3 runs (85 to 175 atoms): 110 to 1,850 s each on 16 vCPUs (AMD EPYC, Intel Xeon).", "r²SCAN single point in our DFT code (85 atoms): 300 s on 16 vCPUs (AMD EPYC).", "r²SCAN single point in our DFT code, 2 runs (151 to 175 atoms): 103 to 223 s each on 16 vCPUs (AMD EPYC)."]}